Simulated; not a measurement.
{"formula": "K2CrO4", "space_group": "Pnma", "property": "relaxed structure and ground state", "method": {"name": "rev-vdW-DF2", "program": "VASP 6.6.1", "in_general": "The crystal is relaxed with density functional theory in VASP, a plane-wave PAW code, using rev-vdW-DF2, a nonlocal van der Waals functional, with spin. DFT starts from a learned potential's guess (PET-MAD or PET-OMat) where that lies near the starting structure, and from the starting structure too where the guess goes far. A few collinear magnetic orders are tried wherever a moment survives, and the relaxation keeps the starting symmetry unless such an order lowers it. All this is at 0 K, for perfectly ordered crystals, without zero-point energy, spin–orbit coupling or a Hubbard U. VASP gives the energies, forces and stresses, and our own optimiser moves the atoms and the cell, with the stress corrected for the finite cutoff."}, "values": {"volume_Å3_per_atom": 16.57, "density_g_per_cm3": 2.78, "formation_energy_eV_per_atom": -2.168, "band_gap_eV": 2.94, "least_direct_gap_eV": 2.94, "magnetic_order": "none"}, "structure": {"cell": {"a": 7.641, "b": 5.868, "c": 10.346}, "sites": [["K", "4c", 0.0132, 0.25, 0.1973], ["K", "4c", 0.336, 0.25, 0.915], ["Cr", "4c", 0.2706, 0.25, 0.5782], ["O", "4c", 0.1989, 0.25, 0.427], ["O", "4c", 0.4862, 0.25, 0.5812], ["O", "8d", 0.1949, 0.0203, 0.6518]], "relaxed_in": "rev-vdW-DF2", "starting_structure": "a measured one from the Crystallography Open Database", "before_relaxation": {"space_group": "Pnma", "cell": {"a": 7.663, "b": 5.922, "c": 10.388}, "sites": [["K", "4c", 0.0111, 0.25, 0.1998], ["K", "4c", 0.3346, 0.25, 0.9145], ["Cr", "4c", 0.271, 0.25, 0.5794], ["O", "4c", 0.1976, 0.25, 0.43], ["O", "4c", 0.4845, 0.25, 0.58], ["O", "8d", 0.1978, 0.0233, 0.6529]]}}, "measured": ["Measured at an unlisted temperature: a = 7.663 Å, b = 5.922 Å and c = 10.388 Å (McGinnety, Acta Crystallographica B, 1972; COD 9007570). The relaxed volume is 1.6% smaller. In the measured cell, the relaxed fractional coordinates put every atom within 0.04 Å of its measured place."], "notes_on_the_results": {"notes": ["Relaxed K₂CrO₄: space group Pnma, 28 atoms in the primitive cell, 16.57 Å³ per atom, 2.78 g/cm³", "Neighbours: K1 has 9 O at 2.72 to 3.17 Å. K2 has 10 O at 2.67 to 3.22 Å [1 more O at 3.64 Å]. Cr has 4 O (3 at 1.65 and 1 at 1.66 Å) [CrO₄ tetrahedron]. O1 has 1 Cr at 1.66 Å and 5 K at 2.72 to 3.22 Å. O2 has 1 Cr at 1.65 Å and 4 K (1 at 2.67, 1 at 2.89 and 2 at 3.17 Å). O3 has 1 Cr at 1.65 Å and 5 K at 2.74 to 3.22 Å. The shortest K–Cr distance is 3.32 Å and K–K 3.82 Å.", "Formation energy: −2.168 eV per atom, from bcc K (space group Im-3m), antiferromagnetic bcc Cr (space group Im-3m) and O₂ molecules.", "Magnetism: no moments survive from a start with parallel spins.", "Band gap (rev-vdW-DF2): 2.94 eV, direct, at Γ."]}, "run_times": {"this_calculation": ["The learned potential PET-OMat, first guess at the structure, which DFT may not use (28 atoms): 11 s on 4 vCPUs (AMD EPYC).", "VASP, rev-vdW-DF2 single point, 2 runs (28 atoms): 2.2 min (12 k-points, spin-polarised, light settings) and 4.0 min (54 k-points) on 32 vCPUs (AMD EPYC).", "The learned potential PET-OMat, finite-difference Hessian to precondition DFT's relaxation (28 atoms): 9 s on 4 vCPUs (AMD EPYC).", "VASP, rev-vdW-DF2 relaxation (28 atoms, 12 k-points, 4 steps): 5.8 min on 32 vCPUs (AMD EPYC).", "VASP, rev-vdW-DF2 single point with band energies (28 atoms, 24 k-points, bands at 72 k-points): 9.2 min on 32 vCPUs (Intel Xeon).", "Together these used 11 vCPU-hours."]}}